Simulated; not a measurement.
{"formula": "BaTi(BO3)2", "space_group": "R-3", "property": "point defect", "of": {"defect": "F on O's site"}, "method": {"name": "r²SCAN supercell at one k-point, searched from several starting structures in PBEsol, corrected for its size, and set against HSE06's band edges", "program": "VASP 6.6.1, with our DFT code for the band edges and the permittivity, and pydefect 0.10.1 for the correction"}, "notes": ["Charges from +1 to −1 were calculated, in a supercell of 80 atoms whose images lie 10.1 Å apart. There, at one mean-value k-point, away from Γ, VASP relaxed nine defect structures with PBEsol, and then, with r²SCAN, the best at each charge that the defect held. A relaxation stops, often at its first step in the second functional, once it is predicted to gain under 4 meV more in the first or 8 meV in the second, and that gain is counted. One that runs out of steps may have up to 50 meV left. The size correction (after Kumagai and Oba) uses a static permittivity of 15.0 to 17.6 by axis.", "Only the nearest neighbours are listed, so longer bonds may be left out. In such a compound of Ti, HSE06's gap may be too wide as well as too narrow, and the levels' depths err with it. The edges' error also passes into the formation energies of charged states, and of those with a shallow or localised carrier.", "The remaining notes are on the crystal's structure and ground state.", "The gap in r²SCAN is typically 20 to 30% too narrow, by our tests."], "caution": "Some of these results are doubtful; see the notes after them.", "values": {"host_band_gap_eV": 4.24, "stable_charges": [1, 0], "further_charges_may_be_stable": true, "transition_levels": [{"charges": "+1/0", "above_valence_band_eV": 3.23, "below_conduction_band_eV": 1.01, "kind": "electron localised at the defect"}], "formation_energy_with_fermi_level_at_valence_band_top_eV": {"+1": -2.34, "0": 0.89}, "formation_energy_with_fermi_level_in_mid_gap_eV": -0.22, "growth_for_these_energies": {"favours_the_defect": "most", "chemical_potentials_from_elements_at_0_K_eV": {"F": -4.73, "O": -3.98}, "in_equilibrium_with": ["solid BaB₄O₇ from the Materials Project", "solid TiB₂ from the Materials Project", "solid Ba₃Ti₂₀O₄₀ from the Materials Project", "solid Ba₃B₆O₁₁F₂ from the Materials Project"]}, "unpaired_electrons": {"+1": 0, "0": 1}, "capture_of_a_carrier": {"charge_before": 0, "captures": "hole", "zero_phonon_line_eV": 3.23, "relaxation_energy_eV": 1.07, "mean_phonon_energy_meV": 99, "huang_rhys_factor": null, "classical_barrier_to_nonradiative_capture_eV": 1.09, "emission_peak_if_radiative_eV": 2.16, "emission_width_at_300_K_eV": 0.78}}, "structure": {"cell": {"a": 5.039, "c": 16.418}, "sites": [["Ba", "3a", 0, 0, 0], ["Ti", "3b", 0, 0, 0.5], ["B", "6c", 0, 0, 0.2339], ["O", "18f", 0.0239, 0.4671, 0.9035]], "relaxed_in": "r²SCAN", "starting_structure": "a measured one from the Crystallography Open Database"}, "ground_state": {"method": "r²SCAN", "program": "our DFT code", "energy_above_hull_meV_per_atom": 0, "magnetic_order": "none"}, "notes_on_the_results": {"notes": ["The perfect crystal gains by a distortion that a defect or a carrier set off in another calculation, so it is probably unstable at 0 K, and these numbers are for the undistorted form.", "Aligned by the mean electrostatic potential, HSE06's valence-band top lies 0.79 eV below r²SCAN's, and its conduction-band bottom 0.56 eV above r²SCAN's, whose gap is 2.89 eV with the supercell's settings. Unless it is said below, a deep level stays put while those edges move, so its depth changes by that edge's shift.", "At the level (+1/0) the electron is localised on a single Ti (one with 1 F and 5 O neighbours). Its energy is taken from the orbital that it fills, in the distorted cell with that orbital empty, since r²SCAN would spread it out, and moves with the conduction-band bottom from r²SCAN to HSE06. It isn't known whether the defect can turn negative, since no starting structure put a second electron into the first one's distortion.", "At a charge of +1, it has 1 B at 1.44 Å, where O had 1 B at 1.37 Å and 1 Ti at 1.95 Å (of which 1 Ti is now 2.28 Å away). At a charge of 0 the defect has the localised electron. 88% of its orbital is on one Ti. The Ti's 5 bonds to O, of 1.84 to 1.93 Å, lengthen by between 0.02 and 0.13 Å, and its bond to F, of 2.28 Å, shortens by 0.06 Å.", "At a charge of 0 the defect can capture a hole from the valence-band top, which frees 3.23 eV. The atoms then move, by 3.0 amu^½ Å in mass-weighted distance, and give 1.07 eV to phonons, so the emission peaks at 2.16 eV. Of that relaxation, 0.41 eV is the correction for the cell's size, mostly for the ions' polarisation beyond it. The motion and its forces are only those within the cell. By the forces that set off that motion, the phonons' mean energy is 99 meV, and so the Huang–Rhys factor is 11. That makes the band 0.77 eV wide at half its height in the cold, and 0.78 eV at 300 K. The two states' parabolas cross 1.1 eV up, which is the classical barrier to capture without light. Any error in HSE06's gap passes into these energies. Stiff modes rule the phonons' mean energy, and far softer ones the atoms' motion, so that Huang–Rhys factor can't be trusted. The hole is taken from its band's edge, though by this method it first traps itself in this crystal, by 0.59 eV, which would lower the zero-phonon line by as much. In our tests in GaN, this method's emission peaks were 0.15 to 0.9 eV too low.", "At a charge of −1 the extra electrons spread widely from each of the search's usual starting structures that settled in PBEsol, whose conduction band lies too low. So three distorted starting structures were relaxed again at a k-point where that band lies 0.14 eV higher. None gave a settled structure with those electrons localised in the gap. A DX centre isn't ruled out.", "By this method an electron also traps itself in the perfect crystal, by 0.65 eV, so no more than the rest of its depth binds it to the defect.", "F₂ and O₂ are taken as no richer than at 1000 K and 1 bar, and all else is at 0 K. With the Fermi level less than 2.34 eV above the valence-band top its energy is below zero, so it would form until it had pushed the Fermi level back."], "on_the_method": {"known_error": "Twenty donors' levels were 0.15 eV from measured ones on average, but the seven deeper than 0.1 eV were 0.4 off and the worst 1.4; formation energies were 0.5 eV off for Schottky and Frenkel pairs, nearly all in halides, and a like calculation of neutral oxygen vacancies was 0.8 eV off."}}, "run_times": {"this_property": ["Our DFT code, r²SCAN single point (10 atoms, 81 k-points): 4 s on 4 vCPUs (Intel Xeon 6975P-C).", "Our DFT code, HSE06 single point with band energies (10 atoms, 81 k-points, bands at 1 k-point): 4.9 min on 16 vCPUs (AMD EPYC).", "Our DFT code, r²SCAN single point with band energies (10 atoms, 196 k-points, bands at 4 k-points): 7 s on 4 vCPUs (AMD EPYC).", "Our DFT code, r²SCAN DFPT Γ-point phonons, permittivity and Born charges with their ground state (10 atoms, 162 k-points, further k-points of its own for the field's response): 4 s on one H100 GPU.", "pydefect, finite-size charge corrections, 11 runs: 2 to 3 s each on 4 vCPUs, summing to 24 s.", "Its runs, timed or not, include those on the perfect crystal, and any on an element, but not those behind its hull of competing phases."]}}